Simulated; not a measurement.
{"formula": "VCuZn6", "space_group": "P4/mmm", "property": "plasma frequency and Fermi velocity", "method": {"name": "r²SCAN", "program": "The DFT code and BoltzTraP2 26.3.1", "known_error": "In our tests on 28 metals, its plasma frequencies missed the measured ones by 13% in the median and were mostly too high, most of all in the magnets Fe and FeSn, at 1.7 and 2.6 times the measured."}, "notes": ["BoltzTraP2 interpolated the bands from 2835 irreducible k-points. The sums over the Fermi surface are at 300 K, without spin–orbit coupling, averaged over magnetic domains. The plasma frequency is Drude's, unscreened. All electrons are taken to have one mean free path λ, which isn't calculated. Correlations that make electrons heavier are left out.", "These are the figures of the magnetic order that is given, and can change much with that order.", "The remaining notes are on the crystal's structure and ground state.", "r²SCAN can give a metal moments that are too large, or that the real one lacks, and can choose the wrong order."], "caution": "The crystal's structure or ground state is in some doubt; see the notes after the results.", "structure": {"cell": {"a": 3.815, "c": 7.528}, "sites": [["V", "1a", 0, 0, 0], ["Cu", "1b", 0, 0, 0.5], ["Zn", "1c", 0.5, 0.5, 0], ["Zn", "1d", 0.5, 0.5, 0.5], ["Zn", "4i", 0, 0.5, 0.2587]], "relaxed_in": "r²SCAN", "starting_structure": "a calculated one from the Alexandria database"}, "values": {"plasma_frequency_eV": 3.48, "rms_fermi_velocity_1e5_m_per_s": 3.93, "resistivity_times_mean_free_path_1e-16_ohm_m2": 17.5, "lowest_plasma_frequency_eV": 3.39, "highest_plasma_frequency_eV": 3.53, "resistivity_times_mean_free_path_along_best_axis_1e-16_ohm_m2": 16.5, "resistivity_times_mean_free_path_along_worst_axis_1e-16_ohm_m2": 18.0}, "ground_state": {"method": "r²SCAN", "program": "dft", "energy_above_hull_meV_per_atom": 59, "magnetic_order": "antiferromagnetic"}, "notes_on_the_results": {"notes": ["The plasma frequency is 3.53 eV in the ab plane and 3.39 along c, with a root mean square of 3.48. On their own k-mesh, these sums have 0.41 states per eV and atom at the Fermi level.", "The resistivity times λ is 18.0 × 10⁻¹⁶ Ω m² in the ab plane and 16.5 along c, with a harmonic mean of 17.5.", "The remaining notes are on the crystal's structure and ground state.", "In its magnetic order, a distortion strains the crystal by up to 0.6%, which is averaged out in the structure that is given."]}, "run_times": {"this_property": ["r²SCAN single point with band energies, 14 runs (16 atoms, 400 k-points, spin-polarised): from 20 s (bands at 72 k-points) to 2.1 min (bands at 567 k-points) on 16 vCPUs, summing to 14 min.", "BoltzTraP2, band interpolation and Boltzmann transport, 5 runs (16 atoms, 18 bands): from 5 s (72 irreducible k-points) to 73 s (2,835 irreducible k-points) on 4 vCPUs (AMD EPYC), summing to 1.8 min.", "Together these used 4.0 vCPU-hours."]}}